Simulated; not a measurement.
{"film": "amorphous In–Zn oxide (In:Zn = 5:1)", "defect": "one added H", "method": "Plane-wave PAW DFT in VASP 6.6.1, with the potentials In_d, Ga_d_GW, Zn, O and H, at 450 eV, in a periodic amorphous cell of about 72 metal atoms, made self-consistent at the one k-point (¼, ¼, ¼). Each run begins with a rough one in PBEsol, which in a charged cell gives a BRMIX warning, as it starts from neutral atoms. Every run is a single point at a structure that r²SCAN relaxed in our DFT code, in a cell that a learned potential had quenched. A defect's structure is a minimum from a search about one site. It needn't be the lowest there, nor its charge the stable one. The cell has one defect for about 100 O, and a uniform background cancels any charge. Its O are matched to the perfect film's by the least movement, which also names any vacant site, and a distance from the defect is from the nearest of that site and its H. r²SCAN and LAK are meta-GGAs, and HSE06 is a screened hybrid. A quadrupole coupling, as NMR sees it, is C_Q = eQV_zz/h, where V_zz is the largest principal value in size of the electric field gradient at the nucleus, with the atoms at rest and no spin. η is that tensor's asymmetry, from 0 to 1, and near 1 the sign of C_Q means little. Q is 2.85783 for ²H, −25.58 for ¹⁷O, 772 for ¹¹⁵In, 107 for ⁷¹Ga and 122 for ⁶⁷Zn, in mb (Pyykkö, Mol. Phys. 116, 1328, 2018), the last good to 8%. The cores are frozen, so their polarisation is left out. The atoms described are any H, any hydroxyl's O, the nearest metal to any H on metal and, where electrons are trapped, the nearby metal or pair of metals whose spheres gain most s electrons in r²SCAN. Beside an H, those must also match the metals that hold the electrons in our DFT code. If that leaves no O or no metal, the most changed one is added, which is that within 4 Å whose 1s level the defect moves most, up or down. In, Ga and Zn count as bonded to O within 2.65, 2.35 and 2.5 Å, and to H within 2.45, 2.2 and 2.25, and H to O within 1.3. Sites with no such form, which can be most of them, give no value. Two sites that lead to one form count once, and a quantity is over those that have it in all its methods.", "film's_making": "The film is modelled by 7 cubic, periodic and stoichiometric cells of 174 atoms, with no surface and no hydrogen of their own. A learned potential cooled each from a melt, at 30 K/ps from 1,900 to 700 K, at no pressure. Most compositions were cooled more slowly, but those like this one then tend to crystallise. 1 more of this film's cells was dropped for beginning to crystallise. r²SCAN relaxed the cells to zero pressure, though a cube keeps a shear stress of about 1 GPa, and aged them: it put a vacancy (neutral, and +2) or a proton at each O, or a hydride beside each metal atom, relaxed, undid that and relaxed again, and kept any form that was over 0.04 eV lower with no O–O or metal–metal bond. A wider search can still find lower ones. A sputtered or ALD film isn't made so, and its structure may differ.", "known_errors": "Against PySCF's r²SCAN with all electrons in 11 small molecules, the gradients at In, Ga and Zn were on average 10 to 12% too small with the usual potentials, and 2 to 4% with semicore ones, which free the next s and p shells. With either they were about 4% too small at O, and 3% too large at H. In four cells of amorphous InGaZnO₄, semicore potentials raised In's by 10%, Ga's by 9% and Zn's by 4%. No value here is corrected for that. In five defects' cells with the usual potentials, a cutoff of 600 eV or four k-points moved an element's in r²SCAN by under 1% on average. No larger cell was tried, and no second code has repeated a film.", "lab_check": "Against seven measured couplings of Zn, Ga and O in crystalline oxides and hydroxides, r²SCAN's median miss was 20%, which misses our bar of 15%, LAK's 20% and HSE06's 18%. r²SCAN's were 20 to 26% too small at three Ga, 43% at the one Zn, and up to 17% too large at three O. With semicore potentials, which we tried afterwards, its median miss was 18%. We found none at In or H, or in a film.", "summary_of": "Quadrupole couplings", "density_g/cm³": 6.63, "cells": 7, "the size of ²H's C_Q at a hydroxyl's H at charge +1, in MHz": {"values": 28, "how_many_of_those_are_of_a_form_that": {"lies over another that a wider search found at its site": 3, "leaves a lasting rearrangement of the film": 2}, "mean": {"r²SCAN": 0.229, "LAK": 0.228, "HSE06": 0.23}, "standard_deviation": {"r²SCAN": 0.047, "LAK": 0.049, "HSE06": 0.048}, "least": {"r²SCAN": 0.139, "LAK": 0.134, "HSE06": 0.138}, "most": {"r²SCAN": 0.308, "LAK": 0.309, "HSE06": 0.309}, "mean_by_the_atom's_neighbours,_or_for_a_hydroxyl's_H_by_its_O's": {"In2Zn (6 values)": {"r²SCAN": 0.239, "LAK": 0.237, "HSE06": 0.24}, "In3 (17 values)": {"r²SCAN": 0.223, "LAK": 0.221, "HSE06": 0.224}}}, "the size of ²H's C_Q at a hydroxyl's H at charge −1 (with two electrons trapped on metals), in MHz": {"values": 29, "how_many_of_those_are_of_a_form_that": {"is shallow in r²SCAN, and may ionise in a larger cell": 25, "leaves a lasting rearrangement of the film": 21, "is of a sort that in HSE06 is almost never as stable as charge +1, except in Ga-rich films with no In": 29, "lies over another that a wider search found at its site": 3, "relaxes to another structure in HSE06": 4}, "mean": {"r²SCAN": 0.214, "LAK": 0.212, "HSE06": 0.215}, "standard_deviation": {"r²SCAN": 0.052, "LAK": 0.054, "HSE06": 0.053}, "least": {"r²SCAN": 0.104, "LAK": 0.096, "HSE06": 0.103}, "most": {"r²SCAN": 0.283, "LAK": 0.284, "HSE06": 0.285}, "mean_by_the_atom's_neighbours,_or_for_a_hydroxyl's_H_by_its_O's": {"In2Zn (7 values)": {"r²SCAN": 0.202, "LAK": 0.199, "HSE06": 0.203}, "In3 (12 values)": {"r²SCAN": 0.227, "LAK": 0.225, "HSE06": 0.228}, "InZn (4 values)": {"r²SCAN": 0.23, "LAK": 0.229, "HSE06": 0.232}}}, "the size of ²H's C_Q at an H on metal at charge −1, in MHz": {"values": 30, "how_many_of_those_are_of_a_form_that": {"is of a sort that usually isn't the lowest at this charge": 30, "leaves a lasting rearrangement of the film": 11, "lies over another that a wider search found at its site": 3, "relaxes to another structure in HSE06": 2}, "mean": {"r²SCAN": 0.052, "LAK": 0.054, "HSE06": 0.054}, "standard_deviation": {"r²SCAN": 0.017, "LAK": 0.017, "HSE06": 0.017}, "least": {"r²SCAN": 0.027, "LAK": 0.028, "HSE06": 0.027}, "most": {"r²SCAN": 0.099, "LAK": 0.102, "HSE06": 0.101}, "mean_by_the_atom's_neighbours,_or_for_a_hydroxyl's_H_by_its_O's": {"In2 (17 values)": {"r²SCAN": 0.055, "LAK": 0.057, "HSE06": 0.057}, "In3 (5 values)": {"r²SCAN": 0.048, "LAK": 0.05, "HSE06": 0.049}, "InZn (4 values)": {"r²SCAN": 0.052, "LAK": 0.053, "HSE06": 0.054}}}, "the size of ¹¹⁵In's C_Q at a metal with a share of the trapped electrons at charge −1 (with two electrons trapped on metals), in MHz": {"values": 44, "how_many_of_those_are_of_a_form_that": {"is shallow in r²SCAN, and may ionise in a larger cell": 38, "leaves a lasting rearrangement of the film": 30, "is of a sort that in HSE06 is almost never as stable as charge +1, except in Ga-rich films with no In": 44, "lies over another that a wider search found at its site": 4, "relaxes to another structure in HSE06": 7}, "mean": {"r²SCAN": 251, "LAK": 261, "HSE06": 270}, "standard_deviation": {"r²SCAN": 91, "LAK": 92, "HSE06": 96}, "least": {"r²SCAN": 76, "LAK": 91, "HSE06": 89}, "most": {"r²SCAN": 422, "LAK": 435, "HSE06": 449}, "mean_by_the_atom's_neighbours,_or_for_a_hydroxyl's_H_by_its_O's": {"3 O (13 values)": {"r²SCAN": 338, "LAK": 348, "HSE06": 361}, "4 O (17 values)": {"r²SCAN": 201, "LAK": 209, "HSE06": 216}, "5 O (14 values)": {"r²SCAN": 232, "LAK": 244, "HSE06": 251}}}, "the size of ¹¹⁵In's C_Q at the most changed metal within 4 Å at charge +1, in MHz": {"values": 21, "how_many_of_those_are_of_a_form_that": {"lies over another that a wider search found at its site": 1, "leaves a lasting rearrangement of the film": 1}, "mean": {"r²SCAN": 212, "LAK": 210, "HSE06": 224}, "standard_deviation": {"r²SCAN": 80, "LAK": 79, "HSE06": 84}, "least": {"r²SCAN": 71, "LAK": 70, "HSE06": 75}, "most": {"r²SCAN": 326, "LAK": 323, "HSE06": 347}, "mean_by_the_atom's_neighbours,_or_for_a_hydroxyl's_H_by_its_O's": {"4 O (3 values)": {"r²SCAN": 231, "LAK": 228, "HSE06": 244}, "5 O (11 values)": {"r²SCAN": 253, "LAK": 252, "HSE06": 268}, "6 O (7 values)": {"r²SCAN": 137, "LAK": 137, "HSE06": 145}}}, "the size of ¹¹⁵In's C_Q at the nearest metal to an H on metal at charge −1, in MHz": {"values": 25, "how_many_of_those_are_of_a_form_that": {"is of a sort that usually isn't the lowest at this charge": 25, "leaves a lasting rearrangement of the film": 10, "lies over another that a wider search found at its site": 3, "relaxes to another structure in HSE06": 2}, "mean": {"r²SCAN": 234, "LAK": 233, "HSE06": 245}, "standard_deviation": {"r²SCAN": 90, "LAK": 90, "HSE06": 95}, "least": {"r²SCAN": 80, "LAK": 78, "HSE06": 82}, "most": {"r²SCAN": 474, "LAK": 470, "HSE06": 502}, "mean_by_the_atom's_neighbours,_or_for_a_hydroxyl's_H_by_its_O's": {"4 O and 1 H (6 values)": {"r²SCAN": 223, "LAK": 220, "HSE06": 234}, "5 O and 1 H (18 values)": {"r²SCAN": 224, "LAK": 224, "HSE06": 235}}}, "the size of ¹⁷O's C_Q at a hydroxyl's O at charge +1, in MHz": {"values": 28, "how_many_of_those_are_of_a_form_that": {"lies over another that a wider search found at its site": 3, "leaves a lasting rearrangement of the film": 2}, "mean": {"r²SCAN": 4.96, "LAK": 5.26, "HSE06": 4.96}, "standard_deviation": {"r²SCAN": 1.01, "LAK": 1.02, "HSE06": 1.01}, "least": {"r²SCAN": 2.82, "LAK": 3.12, "HSE06": 2.82}, "most": {"r²SCAN": 6.77, "LAK": 7.07, "HSE06": 6.73}, "mean_by_the_atom's_neighbours,_or_for_a_hydroxyl's_H_by_its_O's": {"In2Zn (6 values)": {"r²SCAN": 5.01, "LAK": 5.35, "HSE06": 5.0}, "In3 (17 values)": {"r²SCAN": 4.86, "LAK": 5.17, "HSE06": 4.85}}}, "the size of ¹⁷O's C_Q at a hydroxyl's O at charge −1 (with two electrons trapped on metals), in MHz": {"values": 29, "how_many_of_those_are_of_a_form_that": {"is shallow in r²SCAN, and may ionise in a larger cell": 25, "leaves a lasting rearrangement of the film": 21, "is of a sort that in HSE06 is almost never as stable as charge +1, except in Ga-rich films with no In": 29, "lies over another that a wider search found at its site": 3, "relaxes to another structure in HSE06": 4}, "mean": {"r²SCAN": 4.91, "LAK": 5.13, "HSE06": 4.94}, "standard_deviation": {"r²SCAN": 1.33, "LAK": 1.33, "HSE06": 1.36}, "least": {"r²SCAN": 1.64, "LAK": 1.79, "HSE06": 1.63}, "most": {"r²SCAN": 6.83, "LAK": 7.04, "HSE06": 6.99}, "mean_by_the_atom's_neighbours,_or_for_a_hydroxyl's_H_by_its_O's": {"In2Zn (7 values)": {"r²SCAN": 4.32, "LAK": 4.6, "HSE06": 4.32}, "In3 (12 values)": {"r²SCAN": 4.92, "LAK": 5.21, "HSE06": 4.91}, "InZn (4 values)": {"r²SCAN": 5.79, "LAK": 5.89, "HSE06": 5.96}}}, "the size of ¹⁷O's C_Q at the most changed O within 4 Å at charge −1, in MHz": {"values": 30, "how_many_of_those_are_of_a_form_that": {"is of a sort that usually isn't the lowest at this charge": 30, "leaves a lasting rearrangement of the film": 11, "lies over another that a wider search found at its site": 3, "relaxes to another structure in HSE06": 2}, "mean": {"r²SCAN": 3.35, "LAK": 3.13, "HSE06": 3.53}, "standard_deviation": {"r²SCAN": 1.3, "LAK": 1.19, "HSE06": 1.37}, "least": {"r²SCAN": 1.5, "LAK": 1.46, "HSE06": 1.53}, "most": {"r²SCAN": 5.8, "LAK": 5.48, "HSE06": 6.08}, "mean_by_the_atom's_neighbours,_or_for_a_hydroxyl's_H_by_its_O's": {"In3 (11 values)": {"r²SCAN": 4.31, "LAK": 3.98, "HSE06": 4.56}, "In3Zn (9 values)": {"r²SCAN": 2.63, "LAK": 2.48, "HSE06": 2.76}, "In4 (7 values)": {"r²SCAN": 2.84, "LAK": 2.7, "HSE06": 2.97}}}, "the size of ⁶⁷Zn's C_Q at the most changed metal within 4 Å at charge +1, in MHz": {"values": 7, "how_many_of_those_are_of_a_form_that": {"lies over another that a wider search found at its site": 2, "leaves a lasting rearrangement of the film": 1}, "mean": {"r²SCAN": 26.4, "LAK": 26.8, "HSE06": 27.2}, "standard_deviation": {"r²SCAN": 14.9, "LAK": 15.0, "HSE06": 15.1}, "least": {"r²SCAN": 16.5, "LAK": 16.9, "HSE06": 17.3}, "most": {"r²SCAN": 55.4, "LAK": 56.2, "HSE06": 55.8}}, "the size of ⁶⁷Zn's C_Q at the nearest metal to an H on metal at charge −1, in MHz": {"values": 5, "how_many_of_those_are_of_a_form_that": {"is of a sort that usually isn't the lowest at this charge": 5, "leaves a lasting rearrangement of the film": 1}, "mean": {"r²SCAN": 16.2, "LAK": 16.2, "HSE06": 16.4}, "standard_deviation": {"r²SCAN": 3.3, "LAK": 3.1, "HSE06": 3.3}, "least": {"r²SCAN": 12.0, "LAK": 12.4, "HSE06": 12.4}, "most": {"r²SCAN": 19.7, "LAK": 19.6, "HSE06": 20.3}}}